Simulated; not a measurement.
{"formula": "Fe3Cl8", "space_group": "C2/m", "property": "magnetic ground state among collinear orders", "method": {"name": "r²SCAN+U+rVV10 (U = 2.5 eV on Fe)", "program": "dft", "known_error": "On oxides and halides with a U in our tests, it told rightly whether a magnet has a net moment or is an antiferromagnet in 158 of 184, missed measured ordered moments by 0.3 μB on average, and gave an order to 10 of 11 that really have none. Its competing phases and elements may have used any of our builds. Put on one zero, their energies agreed within 0.13 meV per atom in nine of ten, but about one magnetic run in fifty ended in another state."}, "notes": ["The moments are spins alone, and a site's is that within a sphere whose radius is about 0.4 of its atom's shortest bond.", "A label such as Fe1 counts that element's sites, in the structure's order.", "In our tests on five chlorides and bromides, the gap in r²SCAN with a U was up to 1.5 eV too narrow."], "caution": "Some of these results are doubtful; see the notes after them.", "structure": {"cell": {"a": 12.605, "b": 7.394, "c": 5.955, "beta": 86.91}, "sites": [["Fe", "2a", 0, 0, 0], ["Fe", "4i", 0.1728, 0, 0.3756], ["Cl", "4i", 0.1648, 0, 0.7522], ["Cl", "4i", 0.3378, 0, 0.2669], ["Cl", "8j", 0.0824, 0.2319, 0.2367]], "relaxed_in": "r²SCAN+U+rVV10 (U = 2.5 eV on Fe)", "starting_structure": "a calculated one from the Open Quantum Materials Database"}, "values": {"magnetic_order": "antiferromagnetic", "kind_of_order_is_decided_in_this_method": true, "net_moment_μB_per_formula_unit": 0.0, "site_moments_μB": {"Fe1": [3.65, -3.65], "Fe2": [3.84, -3.84], "Cl1": [0.08, -0.08], "Cl2": [0.19, -0.19], "Cl3": [0.16, -0.16]}, "list_of_orders": [{"order": "the ground state's order (spins opposed in none of the Fe1–Fe2 pairs at 3.20 Å, all at 4.20 Å and none of the Fe2–Fe2 pairs at 4.47 Å)", "energy_meV_per_magnetic_atom": -25}, {"order": "spins opposed in none of the Fe1–Fe2 pairs at 3.20 Å, all at 4.20 Å and half of the Fe2–Fe2 pairs at 4.47 Å", "energy_meV_per_magnetic_atom": -23}, {"order": "spins opposed in none of the Fe1–Fe2 pairs at 3.20 Å, all at 4.20 Å and all of the Fe2–Fe2 pairs at 4.47 Å", "energy_meV_per_magnetic_atom": -21}, {"order": "spins opposed in all of the Fe1–Fe2 pairs at 3.20 Å, all at 4.20 Å and all of the Fe2–Fe2 pairs at 4.47 Å", "energy_meV_per_magnetic_atom": -9.4}, {"order": "parallel spins", "energy_meV_per_magnetic_atom": 0}]}, "ground_state": {"method": "r²SCAN+U+rVV10", "program": "dft", "energy_above_hull_meV_per_atom": 53}, "notes_on_the_results": {"notes": ["By their coarse meshes of k-points, the list's energies can be several meV off.", "Spins are parallel out to 3.20 Å, and opposed in all of the Fe1–Fe2 pairs at 4.21 Å and in none of the Fe2–Fe2 pairs at 4.47 Å.", "This is the lowest state found from 19 collinear starts. The list's distances and energies, per Fe, are from rougher runs with fewer k-points, on the structure relaxed from parallel spins. With the two compared states relaxed and with the full k-points, this state lies 26 meV per Fe below parallel spins. The list leaves out further states, from −7.1 up.", "The electrons with a U may settle in several states, and this is the lowest that a search found in this cell."]}}